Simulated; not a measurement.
{"formula": "CeIr3B2", "space_group": "P6/mmm", "property": "magnetic ground state among collinear orders", "method": {"name": "r²SCAN", "program": "dft", "known_error": "On compounds of Ce, Yb and the actinides in our tests, it told rightly whether a magnet has a net moment or is an antiferromagnet in 29 of 41, and gave moments to 30 of 43 that have no magnetic order."}, "notes": ["The moments are spins alone, and a site's is that within a sphere whose radius is about 0.4 of its atom's shortest bond.", "The values with spin–orbit coupling rest on a further run, with no atom moved and the spins started along c. All the others leave it out. A small change in Ce's spin doesn't show that the coupling matters little.", "The polarisation is averaged over about 0.1 eV.", "r²SCAN leaves the 4f electron of trivalent Ce at the Fermi level, which can make an insulator a metal. A partly filled 4f shell has several states in r²SCAN, and a calculation can end in one that is up to 0.1 eV per atom above the lowest.", "r²SCAN can give a metal moments that are too large, or that the real one lacks, and can choose the wrong order.", "The moment on Ce is the spin alone, without the orbital moment, which opposes the spin and is usually larger."], "caution": "Some of these results are doubtful; see the notes after them.", "structure": {"cell": {"a": 5.559, "c": 3.047}, "sites": [["Ce", "1a", 0, 0, 0], ["Ir", "3g", 0.5, 0, 0.5], ["B", "2c", "1/3", "2/3", 0]], "relaxed_in": "r²SCAN", "starting_structure": "a measured one from the Crystallography Open Database"}, "values": {"magnetic_order": "ferromagnetic", "kind_of_order_is_decided_in_this_method": false, "net_moment_μB_per_formula_unit": 0.86, "magnetisation_T": 0.12, "site_moments_μB": {"Ce": 0.86, "Ir": -0.04}, "spin_polarisation_at_fermi_level_percent": 14, "with_spin_orbit": {"sizes_of_spin_moments_μB": {"Ce": 0.83}, "net_spin_moment_μB_per_formula_unit": 0.83}, "without_it_on_the_same_k_points": {"sizes_of_spin_moments_μB": {"Ce": 0.86}, "net_spin_moment_μB_per_formula_unit": 0.89}, "list_of_orders": [{"order": "parallel spins", "energy_meV_per_magnetic_atom": 0}, {"order": "spins opposed in none of the Ce–Ce pairs at 3.05 Å and 2/3 at 5.55 Å", "energy_meV_per_magnetic_atom": 2.2}, {"order": "spins opposed in half of the Ce–Ce pairs at 3.05 Å and 2/3 at 5.55 Å (0.5 to 0.8 μB on Ce)", "energy_meV_per_magnetic_atom": 88}, {"order": "spins opposed in all of the Ce–Ce pairs at 3.05 Å and 2/3 at 5.55 Å (0.7 μB on Ce)", "energy_meV_per_magnetic_atom": 91}]}, "ground_state": {"method": "r²SCAN", "program": "dft", "energy_above_hull_meV_per_atom": 5}, "notes_on_the_results": {"notes": ["By their coarse meshes of k-points, the list's energies can be several meV off.", "The magnetic order is undecided, since the lowest states are too close to rank with confidence. One of them has opposed spins and no net moment, and the values are for another.", "This is the lowest state found from seven collinear starts. The list's distances and energies, per Ce, are from rougher runs with fewer k-points, on the structure relaxed from parallel spins. With the two compared states relaxed and with the full k-points, the best other state lies 1.5 meV per Ce higher. The list leaves out further states, from +95 up."]}}